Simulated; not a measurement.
{"formula": "C32H22Cl2N2O4Pd", "space_group": "P-1", "property": "electric field gradients and quadrupole couplings", "method": {"name": "r²SCAN+rVV10", "program": "dft", "known_error": "In our tests on 74 crystals, 83 quadrupole couplings of various elements lay typically 10% from the measured ones, and within 25% four times in five, though small ones can be far off."}, "notes": ["The gradients are for atoms at rest. Vzz is the tensor's principal value of largest size. A coupling is the size of eQVzz/h, for the isotope's tabulated quadrupole moment Q (Stone, IAEA, INDC(NDS)-0833, 2021). A site's number counts its element's sites in the structure's order.", "Our tests had no ²H, and no ¹⁴N in a molecule. Where water or a CH₃, NH₃ or NH₄ group turns, a measured coupling is an average, and can be far smaller."], "caution": "Some of these results are doubtful; see the notes after them.", "structure": {"cell": {"a": 7.997, "b": 9.357, "c": 9.986, "alpha": 65.09, "beta": 74.94, "gamma": 77.2}, "sites": [["N", "2i", 0.0186, 0.8439, 0.9024], ["H", "2i", 0.1438, 0.5122, 0.4883], ["H", "2i", 0.2208, 0.8009, 0.5814], ["H", "2i", 0.2088, 0.2127, 0.8462], ["H", "2i", 0.2152, 0.11, 0.5159], ["H", "2i", 0.2337, 0.5338, 0.1284], ["H", "2i", 0.3559, 0.7862, 0.3698], ["H", "2i", 0.3668, 0.8254, 0.943], ["H", "2i", 0.3928, 0.0128, 0.1282], ["H", "2i", 0.4224, 0.4032, 0.7469], ["H", "2i", 0.4297, 0.5682, 0.8847], ["H", "2i", 0.4469, 0.2762, 0.4494], ["Pd", "1a", 0, 0, 0], ["C", "2i", 0.0016, 0.5997, 0.6285], ["C", "2i", 0.006, 0.6787, 0.7296], ["C", "2i", 0.1019, 0.2599, 0.0469], ["C", "2i", 0.1113, 0.3486, 0.1309], ["C", "2i", 0.127, 0.7813, 0.6852], ["C", "2i", 0.1342, 0.8603, 0.7757], ["C", "2i", 0.2174, 0.2804, 0.9088], ["C", "2i", 0.2309, 0.4613, 0.0685], ["C", "2i", 0.2754, 0.958, 0.7336], ["C", "2i", 0.3009, 0.0831, 0.5938], ["C", "2i", 0.3351, 0.3877, 0.8537], ["C", "2i", 0.3397, 0.4804, 0.9324], ["C", "2i", 0.3869, 0.9224, 0.834], ["C", "2i", 0.4321, 0.1762, 0.5567], ["C", "2i", 0.4579, 0.8587, 0.3432], ["C", "2i", 0.479, 0.9869, 0.2055], ["O", "2i", 0.1365, 0.4237, 0.3861], ["O", "2i", 0.1558, 0.5634, 0.5565], ["Cl", "2i", 0.1193, 0.8049, 0.2006]], "relaxed_in": "r²SCAN+rVV10", "starting_structure": "a measured one from the Crystallography Open Database"}, "values": {"sites": {"N": {"Vzz_1e21_V_per_m2": -3.98, "asymmetry": 0.28, "isotope": "14N", "quadrupole_coupling_size_MHz": 1.97, "highest_NQR_line_MHz": 1.62}, "H1": {"Vzz_1e21_V_per_m2": 2.26, "asymmetry": 0.18, "isotope": "2H", "quadrupole_coupling_size_MHz": 0.156, "highest_NQR_line_MHz": 0.124}, "H2": {"Vzz_1e21_V_per_m2": 2.86, "asymmetry": 0.07, "isotope": "2H", "quadrupole_coupling_size_MHz": 0.197, "highest_NQR_line_MHz": 0.151}, "H3": {"Vzz_1e21_V_per_m2": 2.82, "asymmetry": 0.08, "isotope": "2H", "quadrupole_coupling_size_MHz": 0.195, "highest_NQR_line_MHz": 0.15}, "H4": {"Vzz_1e21_V_per_m2": 2.91, "asymmetry": 0.07, "isotope": "2H", "quadrupole_coupling_size_MHz": 0.201, "highest_NQR_line_MHz": 0.154}, "H5": {"Vzz_1e21_V_per_m2": 2.76, "asymmetry": 0.08, "isotope": "2H", "quadrupole_coupling_size_MHz": 0.191, "highest_NQR_line_MHz": 0.147}, "H6": {"Vzz_1e21_V_per_m2": 2.81, "asymmetry": 0.04, "isotope": "2H", "quadrupole_coupling_size_MHz": 0.195, "highest_NQR_line_MHz": 0.148}, "H7": {"Vzz_1e21_V_per_m2": 2.81, "asymmetry": 0.07, "isotope": "2H", "quadrupole_coupling_size_MHz": 0.194, "highest_NQR_line_MHz": 0.149}, "H8": {"Vzz_1e21_V_per_m2": 2.86, "asymmetry": 0.04, "isotope": "2H", "quadrupole_coupling_size_MHz": 0.198, "highest_NQR_line_MHz": 0.15}, "H9": {"Vzz_1e21_V_per_m2": 2.88, "asymmetry": 0.06, "isotope": "2H", "quadrupole_coupling_size_MHz": 0.199, "highest_NQR_line_MHz": 0.152}, "H10": {"Vzz_1e21_V_per_m2": 2.85, "asymmetry": 0.05, "isotope": "2H", "quadrupole_coupling_size_MHz": 0.197, "highest_NQR_line_MHz": 0.15}, "H11": {"Vzz_1e21_V_per_m2": 2.89, "asymmetry": 0.05, "isotope": "2H", "quadrupole_coupling_size_MHz": 0.2, "highest_NQR_line_MHz": 0.153}, "Pd": {"Vzz_1e21_V_per_m2": null}, "C1": {"Vzz_1e21_V_per_m2": 3.5, "asymmetry": 0.73}, "C2": {"Vzz_1e21_V_per_m2": 2.84, "asymmetry": 0.53}, "C3": {"Vzz_1e21_V_per_m2": -2.6, "asymmetry": 0.59}, "C4": {"Vzz_1e21_V_per_m2": 2.47, "asymmetry": 0.3}, "C5": {"Vzz_1e21_V_per_m2": 2.88, "asymmetry": 0.21}, "C6": {"Vzz_1e21_V_per_m2": 2.85, "asymmetry": 0.76}, "C7": {"Vzz_1e21_V_per_m2": 2.87, "asymmetry": 0.4}, "C8": {"Vzz_1e21_V_per_m2": 3.12, "asymmetry": 0.38}, "C9": {"Vzz_1e21_V_per_m2": 2.06, "asymmetry": 0.8}, "C10": {"Vzz_1e21_V_per_m2": 2.88, "asymmetry": 0.17}, "C11": {"Vzz_1e21_V_per_m2": 3.47, "asymmetry": 0.08}, "C12": {"Vzz_1e21_V_per_m2": 3.17, "asymmetry": 0.12}, "C13": {"Vzz_1e21_V_per_m2": 3.05, "asymmetry": 0.2}, "C14": {"Vzz_1e21_V_per_m2": 2.96, "asymmetry": 0.14}, "C15": {"Vzz_1e21_V_per_m2": 3.23, "asymmetry": 0.05}, "C16": {"Vzz_1e21_V_per_m2": 3.13, "asymmetry": 0.04}, "O1": {"Vzz_1e21_V_per_m2": -13.3, "asymmetry": 0.31, "isotope": "17O", "quadrupole_coupling_size_MHz": 8.22, "highest_NQR_line_MHz": 2.42}, "O2": {"Vzz_1e21_V_per_m2": 12.4, "asymmetry": 0.13, "isotope": "17O", "quadrupole_coupling_size_MHz": 7.65, "highest_NQR_line_MHz": 2.29}, "Cl": {"Vzz_1e21_V_per_m2": 19.5, "asymmetry": 0.07, "Vzz_axis": "towards a neighbouring Pd", "isotope": "35Cl", "quadrupole_coupling_size_MHz": 38.5, "highest_NQR_line_MHz": 19.3}}}, "ground_state": {"method": "r²SCAN+rVV10", "program": "dft", "energy_above_hull_meV_per_atom": 209, "magnetic_order": "none"}, "notes_on_the_results": {"notes": ["In 10²¹ V/m², Vzz comes out as −14.2 (asymmetry 0.02) at Pd. That isn't given as a value, since it's what is left of large parts that cancel, on which our codes have disagreed.", "By Löwdin's projections, Cl's p orbital along the axis of Vzz holds 1.64 electrons, and the two across it 1.96 each on average. These counts move charge from anions to cations, so they compare only between sites with like neighbours, and to about 0.03 electron. In our tests such counts followed large changes of a gradient, but not always those of about 10%.", "Where the asymmetry is near 1, Vzz's sign and axis say little.", "The remaining notes are on the crystal's structure and ground state.", "In our tests on crystals of molecules, so narrow a gap in r²SCAN+rVV10 was typically 25 to 40% narrower than HSE06's."]}, "run_times": {"this_property": ["r²SCAN+rVV10 single point with electric field gradients (63 atoms, 64 k-points): 47 s on 16 vCPUs (Intel Xeon).", "r²SCAN+rVV10 single point (63 atoms, 64 k-points): 32 s on 16 vCPUs (AMD EPYC).", "Together these used 21 vCPU-minutes."]}}